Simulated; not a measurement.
{"material": "ZrO2 with Y on 6.25% of the cation sites, Si on 3.12% of the cation sites and compensating vacancies on 1.56% of the O sites, stress-free", "series": ["Fluorite oxides with 2 Y on cation sites, 1 Si on cation sites and 1 anion vacancy, in a cell of 32 formula units, stress-free: the host changes", "ZrO2 with 2 X on cation sites, 1 Si on cation sites and 1 anion vacancy, in a cell of 32 formula units, stress-free: the element X changes", "ZrO2 with 2 Y on cation sites, 1 X on cation sites and 1 anion vacancy, in a cell of 32 formula units, stress-free: the element X changes", "ZrO2 with 2n Y on cation sites, n Si on cation sites and n anion vacancies, in a cell of 32 formula units, stress-free: the number n changes"], "method": "Plane-wave PAW DFT in our DFT code, with static nuclei, in a neutral periodic cell of 32 formula units, Zr29Y2SiO63. Structures were searched with the learned potential PET-MAD, which also proposed the steps, and relaxed on r²SCAN+rVV10's forces at the k-point (¼, ¼, ¼). Values in r²SCAN, PBEsol and LDA are each relaxed again in that functional, on its own lattice, and HSE06's are single points on the r²SCAN+rVV10 structures. Energies, gaps and charges are taken on four k-points that include Γ, after a search for lower electronic states, which also tries spin in the main method, and in the others if the gap is narrow. A gap is between the last filled and the first empty level there, a defect's included. The smooth cutoff is centred at 570 eV, or 510 eV in HSE06. The cell's edges are free and its angles held. The polar phase's long axis is a, its polar and spacer layers alternate along b, and its polar axis is c. Space groups are those of the pure oxides. The starting state was tested for a plateau by relaxing its atoms further, towards 0.001 eV/Å, and then its cell if they moved, and any fall of over 0.5 meV per formula unit was kept. The reversed states and any minimum on a route weren't tested so. The cations are in one fixed quasi-random arrangement. Coordinations are Hoppe's effective ones, with their weighted bond lengths. The dopants' and vacancies' sites aren't searched again in the reversed state, so it can differ in energy. Uniform reversal is a climbing elastic band on which the rows of anions along c are held in step, as is the ions' net shift along a and b. The atoms are otherwise free. A barrier is its top over the starting state. That top wasn't tested for a second unstable direction, so a lower way may lie beside it. The polarisation is half the charge that a reversal moves along c, by Berry phases. Those phases, and the images' and the reversed state's energies, are at (¼, ¼, ¼). The steepest slope is the field along c at which the band's own path would run downhill throughout. Nothing is relaxed in a field, so it only estimates the intrinsic coercive field. Real films switch by nuclei and moving walls, at lower fields. The free path holds no atoms, and its barrier depends on the cell's size. It was searched with PET-MAD, on which its way between the saddles rests. The other methods have only the saddle that is highest in the main one.", "known_errors": ["The checks against measurements give mean differences, for r²SCAN+rVV10 unless another method is named. Our marks were set beforehand. A value's is in brackets, and changes between compositions or stresses have to be within 50% of their size, with 80% going the right way.", "The polarisation by the tetragonal route, against spontaneous ones inferred from Y-doped HfO2 films: 12% off on 3 values (mark 20%). This met our marks.", "That polarisation, against √3 times the remanent one of (111) HfO2 films with Ce, Y or Zr: 2.1 times as large on 5 values (mark 20%); the changes are 46% off; 2 of 2 go the right way. This missed our marks. A remanent value counts only the part of a film that is polar and switches.", "The steepest slope of a uniform reversal's energy against its polarisation, on the route where it's least, against the coercive fields along c of (111) HfO2 films with Ce, Y or Zr: 7.7 times as large on 5 values (mark 50%). This missed our marks. Films switch by nuclei and moving walls.", "Barriers have no measured values. Other dopants weren't checked, nor the effects of vacancies or strain.", "VASP's r²SCAN+rVV10 differs by 4% on 22 barriers (of 74 meV per formula unit on average).", "In undoped crystals, on 24 barriers (of 106 meV per formula unit on average), the differences from the RPA are 5% for r²SCAN+rVV10, 7% for r²SCAN, 5% for PBEsol, 9% for LDA and 12% for HSE06.", "The free path is searched twice, the second time harder, and the lower sound one is kept. ", "Our DFT code warns that the Berry phases' mesh is coarse, but 2×2×4 k-points changed 15 polarisations by 0.3% at most.", "Another quasi-random arrangement of the dopants changed 48 uniform barriers by 11% on average, and 37 meV per formula unit at most."], "starting_state": {"r²SCAN+rVV10": {"a_b_c_A": [5.27, 5.078, 5.103], "volume_per_cation_site_A3": 34.14, "by_element": {"Y": {"coordination": 6.7, "bond_A": 2.265, "bader_charge_e": 2.25}, "Zr": {"coordination": 6.5, "bond_A": 2.139, "bader_charge_e": 2.69}, "Si": {"coordination": 4.0, "bond_A": 1.679, "bader_charge_e": 3.3}, "O": {"coordination": 3.2, "bond_A": 2.112, "bader_charge_e": -1.36}}, "mean_anion_shifts_from_fluorite_A": {"tetragonal_along_a": 0.34, "polar_along_c": 0.243, "antipolar_along_c": 0.23}}, "gap_eV": {"r²SCAN+rVV10": 4.1, "HSE06": 5.21}}, "uniform_reversal": {"by the tetragonal structure": {"motion": "The threefold oxygens go back through their fluorite sites, and the same layers end polar.", "barrier_meV_per_formula_unit": {"r²SCAN+rVV10": 40.4, "r²SCAN": 40.2, "PBEsol": 38.2, "LDA": 35.1, "HSE06": 40.2}, "polarisation_uC_per_cm2": {"r²SCAN+rVV10": 41.4, "r²SCAN": 40.0, "PBEsol": 43.2, "LDA": 43.7}, "steepest_slope_as_a_field_there_and_back_MV_per_cm": {"r²SCAN+rVV10": [13.8, 11.0], "r²SCAN": [14.2, 12.3], "PBEsol": [12.3, 10.2], "LDA": [15.3, 12.5]}, "reversed_state's_energy_meV_per_formula_unit": {"r²SCAN+rVV10": 38.5, "r²SCAN": 38.6, "PBEsol": 33.0, "LDA": 32.5}, "r²SCAN+rVV10": {"tetragonal_minimum": "yes", "note": "A structure on the way lies below both polar states, so they're only metastable against it.", "anions'_mean_travel_against_the_cations_A": 0.451, "effective_charge_of_an_anion_over_that_travel_e": -1.99, "images": {"charge_switched_uC_per_cm2": [0.0, 6.8, 15.1, 22.3, 30.9, 37.8, 41.1, 43.4, 50.9, 60.7, 69.2, 77.3, 82.8], "energy_meV_per_formula_unit": [0.0, 5.2, 10.9, 6.2, -8.9, -24.1, -30.8, -23.4, -5.5, 18.8, 34.0, 40.4, 38.5], "largest_force_left_eV_per_A": 0.03}}, "top": {"r²SCAN+rVV10": {"a_b_c_A": [5.261, 5.093, 5.095], "volume_per_cation_site_A3": 34.13, "by_element": {"Y": {"coordination": 6.7, "bond_A": 2.277, "bader_charge_e": 2.25}, "Zr": {"coordination": 6.4, "bond_A": 2.134, "bader_charge_e": 2.69}, "Si": {"coordination": 4.3, "bond_A": 1.738, "bader_charge_e": 3.29}, "O": {"coordination": 3.1, "bond_A": 2.114, "bader_charge_e": -1.36}}, "mean_anion_shifts_from_fluorite_A": {"tetragonal_along_a": 0.322, "polar_along_c": -0.175, "antipolar_along_c": -0.161}}, "gap_eV": {"r²SCAN+rVV10": 4.0, "HSE06": 5.1}}}, "with the layers changing roles": {"motion": "The spacer layers turn polar as the polar ones turn into spacers. Halfway is the Pbcn structure, or the tetragonal one where the antipolar shift vanishes.", "no_band_to_a_reversed_state": "In r²SCAN+rVV10 the reversed state relaxed to a structure nearer to the tetragonal phase. It ended 0.18 Å rms from the pure tetragonal phase, with 0 atoms over 0.7 Å from its sites, and 13% of the way to the polar phase."}, "across the cation planes": {"motion": "The threefold oxygens go on through a plane of cations, by the Pbcm structure. That moves charge the opposite way to the other two routes.", "barrier_meV_per_formula_unit": {"r²SCAN+rVV10": 124.5, "r²SCAN": 137.0, "PBEsol": 123.2, "LDA": 119.2, "HSE06": 155.4}, "polarisation_uC_per_cm2": {"r²SCAN+rVV10": 71.5, "r²SCAN": 72.2, "PBEsol": 70.9, "LDA": 71.8}, "steepest_slope_as_a_field_there_and_back_MV_per_cm": {"r²SCAN+rVV10": [16.5, 17.6], "r²SCAN": [17.5, 18.6], "PBEsol": [17.8, 18.7], "LDA": [18.2, 17.8]}, "reversed_state's_energy_meV_per_formula_unit": {"r²SCAN+rVV10": 9.6, "r²SCAN": 8.7, "PBEsol": 8.5, "LDA": 9.6}, "r²SCAN+rVV10": {"anions'_mean_travel_against_the_cations_A": 0.771, "effective_charge_of_an_anion_over_that_travel_e": -2.01, "images": {"charge_switched_uC_per_cm2": [0.0, 8.1, 18.6, 27.9, 38.1, 54.2, 75.5, 89.8, 104.5, 115.3, 124.4, 134.6, 143.0], "energy_meV_per_formula_unit": [0.0, 11.9, 35.9, 66.6, 94.2, 113.6, 124.5, 118.1, 98.0, 73.0, 40.4, 21.6, 9.6], "largest_force_left_eV_per_A": 0.04}}, "top": {"r²SCAN+rVV10": {"a_b_c_A": [5.278, 5.017, 5.023], "volume_per_cation_site_A3": 33.25, "by_element": {"Y": {"coordination": 6.7, "bond_A": 2.279, "bader_charge_e": 2.24}, "Zr": {"coordination": 6.2, "bond_A": 2.131, "bader_charge_e": 2.67}, "Si": {"coordination": 4.7, "bond_A": 1.738, "bader_charge_e": 3.3}, "O": {"coordination": 3.0, "bond_A": 2.103, "bader_charge_e": -1.35}}, "mean_anion_shifts_from_fluorite_A": {"tetragonal_along_a": 0.377, "polar_along_c": 0.64, "antipolar_along_c": 0.638}}, "gap_eV": {"r²SCAN+rVV10": 3.93, "HSE06": 5.03}}}}, "easiest_uniform_route": {"r²SCAN+rVV10": "by the tetragonal structure", "r²SCAN": "by the tetragonal structure", "PBEsol": "by the tetragonal structure", "LDA": "by the tetragonal structure", "HSE06": "by the tetragonal structure"}, "lowest_free_path_found": {"search": "PET-MAD relaxed 8 paths, towards 2 reversed states. The one that was kept, by its r²SCAN+rVV10 top, began as the route by the tetragonal structure, taken as a moving front. It has 1 high summit in PET-MAD, of which r²SCAN+rVV10 refined 1.", "barrier_meV_per_formula_unit": {"r²SCAN+rVV10": 38.7, "r²SCAN": 38.8, "PBEsol": 33.9, "LDA": 32.8, "HSE06": 38.4}, "note": "Its rows of oxygen are in step at its top, as at a saddle of uniform reversal, though a single atom can lead the motion there.", "PET-MAD": {"deepest_well_on_the_way_under_both_polar_states_meV_per_formula_unit": 19}, "r²SCAN+rVV10": {"barrier_eV_per_cell": 1.24, "rows_of_oxygen_at_the_top": {"under a fifth of the way": 0, "on their way": 0, "over four fifths of the way": 8}}, "top": {"r²SCAN+rVV10": {"a_b_c_A": [5.266, 5.086, 5.096], "volume_per_cation_site_A3": 34.12, "by_element": {"Y": {"coordination": 6.7, "bond_A": 2.28, "bader_charge_e": 2.25}, "Zr": {"coordination": 6.4, "bond_A": 2.135, "bader_charge_e": 2.69}, "Si": {"coordination": 4.6, "bond_A": 1.759, "bader_charge_e": 3.29}, "O": {"coordination": 3.2, "bond_A": 2.116, "bader_charge_e": -1.36}}, "mean_anion_shifts_from_fluorite_A": {"tetragonal_along_a": 0.332, "polar_along_c": -0.197, "antipolar_along_c": -0.189}}, "gap_eV": {"r²SCAN+rVV10": 3.99, "HSE06": 5.09}}}, "changes": {"from": "ZrO2, stress-free", "the barrier to uniform reversal by the tetragonal structure, in meV per formula unit": {"r²SCAN+rVV10": -1.8, "r²SCAN": -0.6, "PBEsol": -3.3, "LDA": -3.9, "HSE06": -0.9, "methods_agree_on_the_sign": "too close to tell"}, "the barrier to uniform reversal across the cation planes, in meV per formula unit": {"r²SCAN+rVV10": -4.6, "r²SCAN": -5.4, "PBEsol": -11.6, "LDA": -11.5, "HSE06": -8.4, "methods_agree_on_the_sign": "yes"}, "the barrier on the lowest free path found, in meV per formula unit": {"r²SCAN+rVV10": -3.5, "r²SCAN": -2.0, "PBEsol": -7.7, "LDA": -5.5, "HSE06": -2.5, "methods_agree_on_the_sign": "too close to tell"}, "the polarisation that reverses by the tetragonal structure, in μC/cm²": {"r²SCAN+rVV10": -12.3, "r²SCAN": -11.7, "PBEsol": -11.3, "LDA": -12.7, "methods_agree_on_the_sign": "yes"}, "the polarisation that reverses across the cation planes, in μC/cm²": {"r²SCAN+rVV10": 5.0, "r²SCAN": 4.4, "PBEsol": 4.7, "LDA": 5.7, "methods_agree_on_the_sign": "yes"}}, "r²SCAN+rVV10_structure_at_the_top_by_the_tetragonal_structure": {"cell_A": [[10.522, 0.0, 0.0], [0.0, 10.187, 0.0], [0.0, 0.0, 10.189]], "fractional_positions": {"Y": "0.0040 0.0045 0.0240; 0.4830 0.4989 0.5197", "Zr": "0.9909 0.0072 0.5306; 0.9969 0.2443 0.2856; 0.0133 0.2441 0.7766; 0.9883 0.5109 0.0139; 0.9826 0.5093 0.5351; 0.0086 0.7438 0.2817; 0.0159 0.7478 0.7778; 0.2579 0.0084 0.2740; 0.2639 0.0038 0.7727; 0.2636 0.2477 0.0161; 0.2429 0.2504 0.5195; 0.2586 0.5073 0.7831; 0.2433 0.7380 0.0395; 0.2351 0.7365 0.5213; 0.4924 0.0037 0.0261; 0.4837 0.0027 0.5275; 0.5145 0.2427 0.2799; 0.5173 0.2391 0.7799; 0.4917 0.5082 0.0303; 0.5168 0.7467 0.2725; 0.5101 0.7399 0.7733; 0.7663 0.0049 0.2786; 0.7661 0.0051 0.7798; 0.7447 0.2391 0.0319; 0.7337 0.2431 0.5341; 0.7627 0.5049 0.2781; 0.7560 0.5061 0.7770; 0.7432 0.7465 0.0269; 0.7343 0.7456 0.5283", "Si": "0.2620 0.4831 0.2736", "O": "0.1463 0.1536 0.1525; 0.1063 0.1229 0.4003; 0.1426 0.1144 0.6458; 0.1295 0.1300 0.8938; 0.1644 0.3746 0.3460; 0.0786 0.3525 0.6165; 0.1524 0.3808 0.9119; 0.1559 0.5801 0.1765; 0.0857 0.6368 0.4263; 0.1366 0.6090 0.6629; 0.1126 0.6288 0.9147; 0.0903 0.8348 0.1227; 0.1736 0.8585 0.3650; 0.0794 0.8510 0.6155; 0.1753 0.8592 0.8717; 0.3993 0.1440 0.1455; 0.3559 0.1262 0.3993; 0.3920 0.1412 0.6469; 0.3706 0.1312 0.8974; 0.3245 0.4107 0.1352; 0.3982 0.3719 0.3663; 0.3210 0.3919 0.6319; 0.4094 0.3803 0.8867; 0.4035 0.6540 0.1362; 0.3247 0.6021 0.3757; 0.3799 0.6452 0.6460; 0.3611 0.6326 0.8977; 0.3267 0.9096 0.1105; 0.4187 0.8876 0.3657; 0.3227 0.9011 0.6102; 0.4294 0.8980 0.8611; 0.6449 0.1100 0.1521; 0.6086 0.1126 0.4042; 0.6395 0.1055 0.6545; 0.6195 0.1097 0.9048; 0.5902 0.3560 0.1214; 0.6666 0.3561 0.3714; 0.5811 0.3434 0.6251; 0.6723 0.3515 0.8722; 0.6496 0.6093 0.1450; 0.6059 0.6172 0.3921; 0.6402 0.6137 0.6517; 0.6076 0.6083 0.8990; 0.5827 0.8509 0.1103; 0.6743 0.8536 0.3617; 0.5722 0.8462 0.6087; 0.6780 0.8451 0.8586; 0.8907 0.1362 0.1565; 0.8591 0.1420 0.4030; 0.8918 0.1417 0.6516; 0.8665 0.1444 0.8991; 0.8666 0.3818 0.1269; 0.9171 0.3998 0.3762; 0.8234 0.4007 0.6184; 0.9199 0.4022 0.8607; 0.8973 0.6337 0.1471; 0.8488 0.6391 0.3964; 0.8868 0.6455 0.6512; 0.8637 0.6346 0.9012; 0.8324 0.8913 0.1214; 0.9276 0.9038 0.3661; 0.8237 0.9065 0.6076; 0.9223 0.8987 0.8557"}}, "run_times": ["tighter r²SCAN+rVV10 relaxations of the phases in our DFT code, 12 runs (95 atoms): 60 to 235 s each on 8 vCPUs (AMD EPYC, Intel Xeon).", "one route's r²SCAN+rVV10 relaxations and elastic bands in our DFT code, with starts and steps from PET-MAD, 4 runs (95 atoms): 603 to 1,892 s each on 8 vCPUs (Intel Xeon).", "a search for paths with PET-MAD, and its r²SCAN+rVV10 saddles in our DFT code, 2 runs (95 atoms): 1,120 to 1,587 s each on 16 vCPUs (AMD EPYC, Intel Xeon).", "r²SCAN+rVV10 single points in our DFT code, with a search for lower electronic states and Bader charges (95 atoms): 1,153 s on 8 vCPUs (AMD EPYC).", "the phases, bands and saddle relaxed again in r²SCAN, in our DFT code, with steps from PET-MAD (95 atoms): 3,450 s on 8 vCPUs (Intel Xeon).", "tighter r²SCAN relaxations of the phases in our DFT code (95 atoms): 576 s on 8 vCPUs (Intel Xeon).", "r²SCAN single points in our DFT code, with a search for lower electronic states (95 atoms): 613 s on 8 vCPUs (AMD EPYC).", "the phases, bands and saddle relaxed again in PBEsol, in our DFT code, with steps from PET-MAD (95 atoms): 2,766 s on 8 vCPUs (Intel Xeon).", "tighter PBEsol relaxations of the phases in our DFT code (95 atoms): 129 s on 8 vCPUs (AMD EPYC).", "PBEsol single points in our DFT code, with a search for lower electronic states (95 atoms): 226 s on 8 vCPUs (Intel Xeon).", "the phases, bands and saddle relaxed again in LDA, in our DFT code, with steps from PET-MAD (95 atoms): 859 s on 8 vCPUs (AMD EPYC).", "tighter LDA relaxations of the phases in our DFT code (95 atoms): 263 s on 8 vCPUs (Intel Xeon).", "LDA single points in our DFT code, with a search for lower electronic states (95 atoms): 366 s on 8 vCPUs (Intel Xeon).", "HSE06 single points in our DFT code, with a search for lower electronic states (95 atoms): 1,675 s on 16 vCPUs (AMD EPYC).", "r²SCAN+rVV10 single points in our DFT code, with a search for lower electronic states and Berry phases (95 atoms): 1,843 s on 8 vCPUs (Intel Xeon).", "r²SCAN single points in our DFT code, with a search for lower electronic states and Berry phases (95 atoms): 1,634 s on 8 vCPUs (Intel Xeon).", "PBEsol single points in our DFT code, with a search for lower electronic states and Berry phases (95 atoms): 575 s on 8 vCPUs (AMD EPYC).", "LDA single points in our DFT code, with a search for lower electronic states and Berry phases (95 atoms): 594 s on 8 vCPUs (Intel Xeon).", "r²SCAN+rVV10 single points in our DFT code, with a search for lower electronic states, 2 runs (95 atoms): 211 to 235 s each on 8 vCPUs (Intel Xeon).", "HSE06 single points in our DFT code, with a search for lower electronic states (95 atoms): 12 s on one H100."]}